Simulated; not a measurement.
{"material": "amorphous Ge₅₅Si₄₅ oxide", "family": "optical oxide films and glasses", "design": {"base": "Si", "second": "Ge", "second_percent": 55, "third": null, "third_percent": 0, "fourth": null, "fourth_percent": 0}, "nominal_atomic_percent": {"Ge": 18.33, "O": 66.67, "Si": 15.0}, "method": "One cell of this glass, which learned potentials quenched from the melt and DFT then relaxed. One cell's values scatter about the glass's. Springs kept the hot anions from pairing. So fast a quench leaves more disorder than a real glass has, and the composition may really crystallise or unmix. VASP then calculated the cells in r²SCAN+rVV10 at one k-point, without spin. A cell counts as relaxed if no force is over 0.15 eV/Å. A learned potential proposes how the ions follow a strain or a field, and directions in which it slides are pinned. That can leave one cell's modulus a fifth too high. The moduli are Voigt's averages, an upper bound. Neighbours are counted within 1.32 times the cation's usual distance to its three nearest anions, and their means are over the cations. The mean bond length averages each kind of bond's median. The formation energy is from the elements' crystals and molecules, whose runs had their own cutoff and k-meshes, with no correction. The electrons' responses are plain r²SCAN's. The spectrum is of independent electrons on a finer mesh, with the empty bands raised by HSE06's shift. Tauc's line is fitted where α is 30,000 to 200,000 per cm, and no gap is given where it ends well below the cells' lowest transitions. The index is at 633 nm, from ε∞ in a finite field, with that spectrum's dispersion.", "check_against_measurements": {"summary": "Against measurements on dense films and bulk glasses of oxides and oxynitrides, this method's mean error, and its root-mean-square error in a change, were: density 1% low and 5% (45 cases); Young's modulus 18% low and 21% (29 cases); index 1% high and 3% (34 cases); dielectric constant κ 3% low and 37% (76 cases); Tauc gap 13% low and 23% (31 cases, and 1 with no value). Over amorphous materials of all sorts, they were 1% high and 2% for 50 bond lengths, and 1% high and 13% for 53 coordination numbers. No formation energy or thermal conductivity was compared.", "properties": {"density": {"bar": "met", "least_change_taken_as_resolved": "12%"}, "Young's modulus": {"bar": "missed, with an error in a change of 21% (23% among films), against a bar of 11% and 64% for predicting no change", "least_change_taken_as_resolved": "26%"}, "refractive index": {"bar": "missed, with an error in a change of 4.1% among films, against a bar of 3.5% and 19% for predicting no change", "least_change_taken_as_resolved": "7%"}, "dielectric constant κ": {"bar": "missed, with an error in a change of 37% (45% among films), against a bar of 15% and 90% for predicting no change", "least_change_taken_as_resolved": "57%"}, "Tauc gap": {"bar": "missed, with an error in a change of 23%, against a bar of 9% and 39% for predicting no change", "least_change_taken_as_resolved": "26%"}, "mean bond length": {"bar": "missed, with an error in a change of 2.7% among films, against a bar of 2% and 22% for predicting no change", "least_change_taken_as_resolved": "4%"}, "mean coordination number": {"bar": "missed, with an error in a change of 13% (15% among films), against a bar of 10% and 69% for predicting no change", "least_change_taken_as_resolved": "17%"}}}, "atoms_in_the_cell": {"Ge": 18, "O": 66, "Si": 15}, "density_g_per_cm3": 3.069, "youngs_modulus_gpa": 58.137, "mean_coordination": 4.0, "mean_bond_length_angstrom": 1.689, "formation_energy_ev_per_atom": -2.281, "static_dielectric_constant": 4.971, "refractive_index": 1.559, "tauc_gap_ev": 5.595, "bulk_modulus_gpa": 33.117, "shear_modulus_gpa": 24.075, "electronic_dielectric_constant": 2.393, "hse06_gap_between_levels_at_gamma_ev": 4.512, "failures": [], "structure_from_the_learned_potential": {"cubic_cell_side_angstrom": 11.524, "positions_angstrom": {"Ge": [[7.493, 10.354, 1.608], [0.953, 7.909, 2.708], [0.396, 10.397, 10.816], [7.205, 2.849, 10.075], [3.163, 4.918, 7.943], [4.284, 1.311, 2.076], [0.702, 3.664, 6.862], [2.385, 1.047, 7.434], [11.33, 5.348, 9.406], [9.895, 3.321, 11.52], [2.415, 3.729, 10.932], [5.393, 3.94, 0.878], [10.614, 10.767, 2.119], [10.882, 2.184, 2.776], [0.956, 9.905, 7.935], [6.099, 9.648, 4.408], [9.892, 8.012, 8.347], [5.962, 9.445, 8.854]], "O": [[3.13, 0.635, 8.996], [0.663, 3.277, 3.115], [9.614, 5.301, 4.589], [6.696, 8.154, 9.758], [8.132, 1.021, 6.928], [1.029, 2.13, 7.627], [8.737, 2.326, 10.699], [4.599, 4.069, 7.468], [11.343, 4.853, 7.759], [10.653, 2.194, 1.053], [4.483, 9.151, 4.668], [11.221, 8.769, 7.469], [11.325, 0.519, 3.08], [11.507, 6.63, 3.378], [6.63, 0.055, 0.707], [2.891, 2.368, 2.017], [4.169, 0.733, 0.002], [4.416, 11.522, 3.035], [6.103, 2.423, 6.244], [8.845, 10.117, 6.046], [6.457, 9.531, 2.707], [5.604, 2.367, 1.603], [3.527, 1.846, 6.362], [2.24, 4.144, 9.236], [6.512, 11.092, 5.323], [0.228, 10.937, 9.162], [2.007, 10.951, 11.224], [4.539, 3.858, 4.745], [0.359, 8.676, 10.679], [1.52, 4.285, 0.804], [6.167, 1.45, 9.998], [9.184, 8.918, 9.666], [9.205, 4.616, 0.924], [7.072, 8.373, 5.164], [8.902, 10.89, 2.489], [8.246, 6.831, 11.353], [7.014, 10.424, 7.906], [4.071, 4.122, 11.27], [11.154, 3.324, 5.565], [11.024, 3.911, 10.33], [11.407, 9.277, 2.507], [6.669, 4.106, 11.196], [4.774, 8.787, 7.797], [2.25, 8.871, 8.493], [8.009, 9.309, 0.354], [9.516, 2.774, 3.681], [5.316, 10.462, 10.119], [10.072, 6.529, 9.244], [2.751, 4.808, 3.078], [9.639, 7.963, 4.655], [2.17, 4.576, 6.515], [2.286, 8.219, 3.724], [2.956, 7.719, 6.191], [3.511, 6.534, 8.438], [8.712, 7.688, 7.111], [10.751, 6.72, 0.519], [7.466, 3.253, 8.402], [5.275, 4.97, 2.31], [8.997, 6.723, 2.433], [1.082, 6.225, 10.269], [1.713, 11.053, 6.82], [1.621, 7.466, 1.142], [1.97, 2.043, 10.89], [4.314, 6.498, 4.264], [10.725, 10.987, 0.379], [8.523, 3.47, 6.05]], "Si": [[8.579, 8.53, 5.726], [7.61, 11.067, 6.538], [3.369, 7.991, 7.724], [4.631, 3.054, 6.171], [9.696, 3.742, 4.989], [0.602, 7.27, 11.422], [4.262, 5.016, 3.619], [9.928, 6.648, 3.768], [1.96, 3.671, 2.262], [3.529, 7.866, 4.676], [7.553, 2.542, 6.937], [8.044, 8.282, 10.659], [9.271, 6.231, 0.918], [5.678, 0.259, 10.958], [2.774, 0.696, 10.586]]}}, "structure_relaxed_by_dft": {"cubic_cell_side_angstrom": 11.464, "positions_angstrom": {"Ge": [[7.447, 10.318, 1.603], [0.994, 7.857, 2.665], [0.344, 10.334, 10.75], [7.142, 2.878, 10.012], [3.141, 4.871, 7.886], [4.29, 1.349, 2.075], [0.691, 3.606, 6.804], [2.372, 0.999, 7.388], [11.268, 5.287, 9.332], [9.849, 3.266, 11.452], [2.37, 3.701, 10.866], [5.357, 3.961, 0.855], [10.554, 10.699, 2.121], [10.827, 2.161, 2.768], [0.943, 9.815, 7.898], [6.064, 9.651, 4.39], [9.823, 7.933, 8.311], [5.937, 9.396, 8.815]], "O": [[3.105, 0.614, 8.967], [0.653, 3.275, 3.104], [9.613, 5.273, 4.575], [6.647, 8.107, 9.742], [8.128, 1.046, 6.933], [1.012, 2.077, 7.584], [8.668, 2.304, 10.618], [4.568, 4.004, 7.42], [11.262, 4.808, 7.679], [10.61, 2.132, 1.041], [4.466, 9.142, 4.729], [11.172, 8.653, 7.427], [11.29, 0.5, 3.09], [0.039, 6.575, 3.353], [6.623, 0.087, 0.677], [2.918, 2.445, 2.006], [4.123, 0.724, 0.04], [4.412, 0.074, 3.097], [6.075, 2.382, 6.18], [8.85, 10.083, 6.034], [6.361, 9.524, 2.677], [5.621, 2.384, 1.565], [3.499, 1.796, 6.297], [2.193, 4.095, 9.16], [6.515, 11.073, 5.315], [0.194, 10.878, 9.092], [1.956, 10.869, 11.187], [4.492, 3.822, 4.691], [0.32, 8.612, 10.594], [1.492, 4.309, 0.792], [6.065, 1.504, 9.942], [9.139, 8.857, 9.632], [9.181, 4.554, 0.953], [7.073, 8.368, 5.088], [8.845, 10.839, 2.518], [8.204, 6.766, 11.315], [7.007, 10.374, 7.887], [4.044, 4.08, 11.161], [11.076, 3.222, 5.52], [10.996, 3.849, 10.271], [11.353, 9.201, 2.465], [6.644, 4.161, 11.121], [4.758, 8.733, 7.751], [2.247, 8.815, 8.511], [7.995, 9.241, 0.393], [9.433, 2.753, 3.635], [5.273, 10.428, 10.059], [9.971, 6.433, 9.192], [2.699, 4.867, 3.079], [9.656, 7.933, 4.652], [2.152, 4.536, 6.445], [2.327, 8.21, 3.667], [2.884, 7.704, 6.176], [3.516, 6.478, 8.386], [8.632, 7.649, 7.075], [10.726, 6.633, 0.509], [7.392, 3.29, 8.342], [5.213, 4.987, 2.286], [8.982, 6.695, 2.434], [1.092, 6.189, 10.159], [1.715, 10.938, 6.765], [1.657, 7.428, 1.094], [1.909, 2.016, 10.858], [4.315, 6.485, 4.301], [10.604, 10.918, 0.374], [8.457, 3.487, 6.004]], "Si": [[8.564, 8.504, 5.691], [7.614, 11.032, 6.53], [3.348, 7.946, 7.704], [4.599, 3.007, 6.109], [9.637, 3.71, 4.948], [0.617, 7.213, 11.333], [4.223, 5.025, 3.611], [9.927, 6.619, 3.758], [1.938, 3.712, 2.255], [3.516, 7.855, 4.685], [7.508, 2.55, 6.896], [8.003, 8.22, 10.63], [9.243, 6.17, 0.928], [5.63, 0.286, 10.896], [2.729, 0.674, 10.555]]}}, "run_times": ["melt and quench on the learned potential PET-MAD-S 1.6 (with VASP's single points, to correct its pressure), 6 runs (99 to 102 atoms): 5,600 to 10,255 s each on 4 vCPUs (AMD EPYC).", "r²SCAN+rVV10 relaxation in VASP, 6 runs (99 to 102 atoms): 1,015 to 1,703 s each on 16 vCPUs (AMD EPYC).", "r²SCAN response to a field in VASP, 4 runs (99 to 102 atoms): 1,238 to 4,645 s each on 16 vCPUs (AMD EPYC, Intel Xeon).", "r²SCAN+rVV10 force constants in VASP, 4 runs (99 to 102 atoms): 1,133 to 1,757 s each on 16 vCPUs (AMD EPYC, Intel Xeon).", "r²SCAN+rVV10 elastic constants in VASP, 6 runs (99 to 102 atoms): 2,015 to 5,073 s each on 16 vCPUs (AMD EPYC, Intel Xeon).", "HSE06 levels in VASP, 4 runs (99 to 102 atoms): 249 to 326 s each on 16 vCPUs (AMD EPYC).", "r²SCAN optical spectrum in VASP, 4 runs (99 to 102 atoms): 553 to 929 s each on 16 vCPUs (AMD EPYC, Intel Xeon).", "r²SCAN response to a field in VASP (again, by damped steps, as the Born charges had missed their sum rule) (99 atoms): 3,111 s on 16 vCPUs (AMD EPYC)."]}